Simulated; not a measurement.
{"formula": "NiMnV4O12", "space_group": "C2", "property": "magnetic ground state among collinear orders", "method": {"name": "r²SCAN+U (U = 2.4 eV on Ni, 1.7 eV on Mn and 1 eV on V)", "program": "dft", "known_error": "On oxides and halides with a U in our tests, it told rightly whether a magnet has a net moment or is an antiferromagnet in 158 of 184, missed measured ordered moments by 0.3 μB on average, and gave an order to 10 of 11 that really have none. Its competing phases and elements may have used any of our builds. Put on one zero, their energies agreed within 0.13 meV per atom in nine of ten, but about one magnetic run in fifty ended in another state."}, "notes": ["The moments are spins alone, and a site's is that within a sphere whose radius is about 0.4 of its atom's shortest bond.", "A label such as V1 counts that element's sites, in the structure's order.", "In our tests on oxides, the gap in r²SCAN with a U missed measured ones by 0.5 eV on average, and was about as often too wide as too narrow."], "caution": "Some of these results are doubtful; see the notes after them.", "structure": {"cell": {"a": 10.02, "b": 8.99, "c": 5.796, "beta": 110.91}, "sites": [["Ni", "2a", 0, -0.001, 0], ["Mn", "2b", 0, 0.828, 0.5], ["V", "4c", 0.2011, 0.3229, 0.9902], ["V", "4c", 0.2045, 0.5039, 0.4973], ["O", "4c", 0.1155, 0.9921, 0.3778], ["O", "4c", 0.1188, 0.8334, 0.9024], ["O", "4c", 0.1359, 0.4074, 0.696], ["O", "4c", 0.143, 0.423, 0.2], ["O", "4c", 0.1433, 0.1503, 0.9696], ["O", "4c", 0.1523, 0.6783, 0.4775]], "relaxed_in": "r²SCAN+U (U = 2.4 eV on Ni, 1.7 eV on Mn and 1 eV on V)", "starting_structure": "a calculated one from the Materials Project"}, "values": {"magnetic_order": "ferromagnetic", "kind_of_order_is_decided_in_this_method": true, "net_moment_μB_per_formula_unit": 7.0, "magnetisation_T": 0.33, "site_moments_μB": {"Ni": 1.7, "Mn": 4.08, "V1": 0.07, "V2": 0.11}, "list_of_orders": [{"order": "parallel spins", "energy_meV_per_magnetic_atom": 0}, {"order": "spins opposed in none of the Mn–Ni pairs at 3.28 Å and half at 5.65 Å", "energy_meV_per_magnetic_atom": 1.1}, {"order": "spins opposed in half of the Mn–Ni pairs at 3.28 Å and half at 5.65 Å", "energy_meV_per_magnetic_atom": 1.9}, {"order": "spins opposed in half of the Mn–Ni pairs at 3.28 Å and none at 5.65 Å", "energy_meV_per_magnetic_atom": 2.4}, {"order": "Mn opposed to Ni (spins opposed in all of the Mn–Ni pairs at 3.28 Å and all at 5.65 Å)", "energy_meV_per_magnetic_atom": 3.7}]}, "ground_state": {"method": "r²SCAN+U", "program": "dft", "energy_above_hull_meV_per_atom": 1}, "notes_on_the_results": {"notes": ["By their coarse meshes of k-points, the list's energies can be several meV off.", "This is the lowest state found from ten collinear starts. The list's distances and energies, per Ni or Mn atom, are from rougher runs with fewer k-points, on the structure relaxed from parallel spins. With the full k-points, and relaxed only where that promised a gain, the best other state lies 1.1 meV per Ni or Mn atom higher. The list leaves out further states, from +2.8 up."]}}